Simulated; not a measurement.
{"formula": "Fe6Ge2B", "space_group": "P-62m", "property": "surface energy and work function", "of": {"face": "(1 1 -2 0)", "terminations": ["Fe, with 2 Fe at 0.33 Å, Fe at 0.68 Å and Ge2B at 1.49 Å beneath it as cut", "2 Fe, with Ge2B at 0.75 Å beneath it as cut"]}, "method": {"name": "r²SCAN on a slab", "program": "dft", "known_error": "In our r²SCAN tests on four faces of Fe and Ni, work functions were 0.25 to 1.0 eV too low, and Fe's mean surface energy matched measurement; other magnets' are untested."}, "notes": ["The slab was started in the crystal's magnetic order, and no other was tried at the face.", "The surface stress is rough: in our test on one face of a metal, it went from 0.8 to 1.9 N/m with the mesh and the thickness.", "The moments are sizes, for each element's outermost atoms, however deep those lie. Each is within a sphere whose radius is about 0.4 of its atom's shortest bond, so a change in that bond at the face changes the value by that alone.", "The cut breaks 30.7 Fe–Fe (2.53 to 2.88 Å), 24.6 Fe–Ge (2.45 to 2.49 Å) and 3.1 Fe–B (2.33 Å) bonds per nm², for the two new faces together.", "The slab's two sides differ, so its energy and stress are their means, and any pair of numbers is in the order of the terminations.", "The slab is bare and stoichiometric. A learned potential (PET-OMat) chose its cut and starting positions, from which r²SCAN relaxed it, with its middle held. A reconstruction may have been missed, and no other thickness was tried.", "The remaining notes are on the crystal's structure and ground state.", "r²SCAN puts the magnetic metals Cr, Fe and Co too low in energy beside many of their compounds, so one that has been made can seem unstable, most of all where that element is among its competing phases.", "r²SCAN can give a metal moments that are too large, or that the real one lacks, and can choose the wrong order."], "structure": {"cell": {"a": 6.287, "c": 2.991}, "sites": [["Fe", "3f", 0.2376, 0, 0], ["Fe", "3g", 0.6295, 0, 0.5], ["Ge", "2c", "1/3", "2/3", 0], ["B", "1b", 0, 0, 0.5]], "relaxed_in": "r²SCAN", "starting_structure": "a calculated one from the Open Quantum Materials Database", "slab": {"atoms": 36, "thickness_A": 12.6, "surface_cell": {"a": 2.99, "b": 10.89, "gamma": 90.0}}}, "values": {"mean_surface_energy_J_per_m2": 1.82, "work_function_eV": [4.37, 4.13], "mean_tensile_surface_stress_averaged_over_directions_N_per_m": 0.4, "outer_atoms_move_out_from_slab_middle_A": [{"Fe": 0.04}, {"Fe": -0.14}], "moment_within_spheres_of_topmost_atoms_μB": [{"Fe": 2.79}, {"Fe": 2.48}], "their_moment_within_spheres_in_the_crystal_μB": [{"Fe": 2.26}, {"Fe": 2.26}]}, "ground_state": {"method": "r²SCAN", "program": "dft", "energy_above_hull_meV_per_atom": 22, "magnetic_order": "ferromagnetic"}, "notes_on_the_results": {"notes": ["Another cut of this face gives 1.88 J/m², as the mean of its two sides."]}, "run_times": {"this_property": ["The learned potential PET-OMat, first guess at the structure, which DFT may not use (9 atoms): 11 s on 4 vCPUs (AMD EPYC).", "The learned potential PET-OMat, screening and relaxations of candidate slabs, 3 runs (at most 96 atoms): from 33 s (1 face) to 3.4 min (9 faces) on 16 vCPUs (AMD EPYC), summing to 5.7 min.", "r²SCAN relaxation in a fixed cell, 4 runs (spin-polarised, cell with vacuum): from 32 s (18 atoms, 78 k-points, 5 steps) to 2.9 min (36 atoms, 52 k-points, 8 steps) on 16 vCPUs (AMD EPYC), summing to 6.7 min.", "r²SCAN single point, 7 runs (spin-polarised): from 19 s (9 atoms, 1,782 k-points) to 1.7 min (36 atoms, 95 k-points, cell with vacuum) on 16 vCPUs (AMD EPYC), summing to 7.0 min.", "Together these used 5.2 vCPU-hours.", "These runs were for 4 cuts of its faces together."]}}